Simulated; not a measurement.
{"formula": "Pd6ZnAl", "space_group": "Cmmm", "property": "optical response and colour of a metal", "method": {"name": "r²SCAN", "program": "dft", "known_error": "In our tests on 21 metals, its reflectance near 633 nm missed the measured one by 4 percentage points in the median, but by 19 to 28 in copper, TiN and AuAl₂, and in an earlier test by 38 in VN."}, "notes": ["The spectrum is that of independent particles, without local fields or spin–orbit coupling. The free electrons' damping isn't calculated, but taken as 0.1 eV. The transitions between bands are smeared by 0.1 eV, and their lifetimes, which would smooth peaks and dips, are left out.", "A reflectance is a flat surface's at normal incidence, and the colour is that of its mirror reflection in daylight. They and ε are means over polarisations. The film is free-standing and has that mean ε, and the sunlight is AM1.5G. The sphere is far smaller than the wavelength, and a value for a range is a mean over photon energy. The dip is the lowest clear local minimum from 390 to 750 nm, and its place is only rough.", "The lowest plasmon is taken as the first energy at which ε₁ rises through zero with an ε₂ under 2, or under 5 if that zero is sharp."], "values": {"unscreened_plasma_energy_of_free_electrons_eV": 4.14, "least_unscreened_plasma_energy_over_polarisations_eV": 3.77, "polarisation_of_plasmon_and_onset": "along c", "lowest_plasmon_eV": null, "interband_onset_eV": null, "reflectance_percent": {"450 nm": 58, "550 nm": 60, "633 nm": 57, "650 nm": 57}, "permittivity_at_633_nm": {"ε1": -2.5, "ε2": 20}, "dip_in_reflectance": {"wavelength_nm": 650, "reflectance_percent": 56}, "interband_ε2": {"0.5 eV": 71, "0.75 eV": 69, "1 eV": 55, "1.25 eV": 30, "1.5 eV": 21, "2 eV": 20, "3 eV": 9.7, "5 eV": 6.9}, "plasmonic_quality_−ε1/ε2_at_633_nm": 0.13, "colour_CIELAB": {"L*": 82, "a*": -4, "b*": 2, "C*": 4}, "sunlight_absorbed_by_an_opaque_piece_percent": 36, "daylight_through_a_10_nm_film_percent": 22, "width_of_hyperbolic_range_eV": 0.0, "absorption_of_a_small_sphere_in_water_um2_per_um3": {"400 to 700 nm": 18, "700 to 1350 nm": 5.0}, "mean_interband_ε2_from_800_to_2500_nm": 49}, "structure": {"cell": {"a": 7.463, "b": 7.567, "c": 4.137}, "sites": [["Pd", "4e", 0.25, 0.25, 0], ["Pd", "4h", 0.3075, 0, 0.5], ["Pd", "4j", 0, 0.1949, 0.5], ["Zn", "2a", 0, 0, 0], ["Al", "2b", 0.5, 0, 0]], "relaxed_in": "r²SCAN", "starting_structure": "a calculated one from the Alexandria database"}, "ground_state": {"method": "r²SCAN", "program": "dft", "energy_above_hull_meV_per_atom": 38, "magnetic_order": "none"}, "notes_on_the_results": {"notes": ["The free electrons' plasma energy is 4.14 eV (3.9 along a, 3.8 along b and 4.7 along c). The plasmon is given for light polarised along c, where the crystal conducts best. That polarisation's ε₁ first rises through zero at 1.66 eV, but with an ε₂ of 17 that is too damped to count as a plasmon. That polarisation has no plasmon up to 24 eV.", "For light polarised along c, the ε₂ of the transitions between bands is already over 1 at 0.3 eV, the lowest energy that is looked at, so no onset is given.", "At 633 nm, by axis, ε is −5.0 + 18i along a, −6.6 + 21i along b and 4.2 + 20i along c. Depending on the polarisation, it reflects 58% along a, 61% along b and 50% along c, a contrast of 11 points.", "The absorption of a small sphere of it in water has no strong, clear peak between 0.5 and 5 eV, but rises to 71 μm² per μm³ by 5 eV. The sphere's plasmon needs ε₁ near −3.5 and a small ε₂.", "From 6.27 eV to 7.20 eV, ε₁ is negative for one polarisation and positive for another, and that is the widest of several such stretches. But to count as hyperbolic it has to be larger in size than ε₂ in both, and no such range is 0.05 eV wide. Within that stretch it comes nearest at 6.84 eV, where ε is 0.33 + 3.8i along a, 0.22 + 3.6i along b and −0.38 + 3.2i along c."]}, "run_times": {"this_property": ["r²SCAN single point with independent-particle optics (8 atoms, 512 k-points, 131 bands, k·p interpolation between the k-points): 2.5 min on 4 vCPUs (AMD EPYC)."]}}